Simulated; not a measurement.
{"material": "amorphous Ga₀.₈Hf₀.₂O₁.₆ on 4H-SiC", "family": "amorphous insulators on GaN and silicon carbide", "design": {"channel": "4H-SiC", "host": "Ga", "guest": "Hf", "share": 0.2, "nitrogen": 0}, "what": "one periodic stack of amorphous Ga₀.₈Hf₀.₂O₁.₆ and 4H-SiC(0001), with two interfaces", "formula": "Ga32Hf8C120H24O76Si120", "method": "Quenched from the melt with the learned potential PET-MAD, and partly relaxed in r²SCAN with the channel's inner planes held. The barriers use this stack's line-up, HSE06 edges for the channel, and dielectric-dependent PBE0 edges for the vibrating glass. The channel is two mirrored halves, whose backs are capped with hydrogen and face each other across a gap.", "check_against_measurements": {"summary": "Barriers for holes were compared with 18 photoemission values from three groups, mostly of simple oxides on GaN. A change of insulator within one group's values was 0.63 eV off, against 1.03 eV for predicting no change, but among the metal oxides alone it was hardly better than predicting no change. Barriers for electrons failed the same check (1.6 eV off, no better than no change), and oxynitrides, the interface's own dipole and the other properties are unchecked.", "properties": {"barrier for holes": {"bar": "missed, with an error in a change of 0.63 eV, where 0.5 was allowed and predicting no change gives 1.03", "least_change_taken_as_resolved": "0.65 eV"}}, "failed": {"barrier for electrons": "an error in a change of 1.63 eV, against a bar of 0.50 and 1.60 for predicting no change"}}, "known_limit": "Against 12 measured cases on GaN and SiC, ten of this method's conduction edges were within about 0.8 eV, as often high as low. MgO's was about 3 eV too low, and that of an oxide of Al and Ti 1.5 eV too high. So a change in the barrier for electrons between insulators was no better than predicting none.", "caveats": ["By our own rule, a cell is partly crystallised if its cations' strongest Bragg peak is over half a perfect crystal's. Glassy ones have 0.15 to 0.4 of it, and some lie between.", "The hybrid's gaps of these glasses can miss those of real films by about 2 eV either way. Silica's is 9.9 eV against a measured 8.9 (Afanas'ev and Stesmans, 2000), and MgO's barriers on GaN are 2.3 eV for holes and 0.1 for electrons, against a measured 1.2 and 2.8 (Supardan and colleagues, 2019)."], "quench_ps": 14.1, "partly_crystallised": false, "strongest_bragg_peak_of_the_cations": 0.266, "barriers_ev": {"electrons": -0.04, "holes": 1.981}, "r2scan_gap_at_one_k_point_ev": 2.301, "largest_force_left_ev_angstrom": 0.178, "structure_from_learned_potential": {"lattice_angstrom": [[9.228, 5.328, 0.0], [-9.228, 5.328, 0.0], [0.0, 0.0, 44.886]], "sites_fractional": [["Si", 0.9978, 0.5023, 0.6088], ["Si", 0.161, 0.8313, 0.6091], ["Si", 0.9942, 0.0003, 0.6101], ["Si", 0.1692, 0.3373, 0.6097], ["Si", 0.3298, 0.6687, 0.6098], ["Si", 0.3277, 0.1639, 0.6107], ["Si", 0.4999, 0.5022, 0.6102], ["Si", 0.6634, 0.8377, 0.6114], ["Si", 0.4965, 0.0053, 0.6118], ["Si", 0.6662, 0.3361, 0.6101], ["Si", 0.8295, 0.6733, 0.6096], ["Si", 0.8345, 0.174, 0.6131], ["C", 0.1645, 0.6679, 0.5953], ["C", 0.33, 0.0003, 0.5965], ["C", 0.1636, 0.1672, 0.5968], ["C", 0.3341, 0.5027, 0.5961], ["C", 0.4975, 0.8383, 0.5976], ["C", 0.4968, 0.3326, 0.5973], ["C", 0.6627, 0.6701, 0.5961], ["C", 0.8304, 0.0047, 0.5973], ["C", 0.6665, 0.169, 0.5976], ["C", 0.83, 0.5043, 0.5962], ["C", 0.9968, 0.8359, 0.5959], ["C", 0.0002, 0.3346, 0.5968], ["Si", 0.1665, 0.6669, 0.5539], ["Si", 0.3331, 0.0, 0.5544], ["Si", 0.166, 0.1666, 0.5544], ["Si", 0.3336, 0.5004, 0.5542], ["Si", 0.4998, 0.8347, 0.555], ["Si", 0.4992, 0.333, 0.5547], ["Si", 0.6658, 0.6673, 0.5543], ["Si", 0.8327, 0.0012, 0.5549], ["Si", 0.6668, 0.1666, 0.555], ["Si", 0.8325, 0.5008, 0.5543], ["Si", 0.9993, 0.8337, 0.5541], ["Si", 0.9998, 0.3327, 0.5546], ["C", 0.1667, 0.5, 0.5405], ["C", 0.3333, 0.8333, 0.5405], ["C", 0.1667, 1.0, 0.5405], ["C", 0.3333, 0.3333, 0.5405], ["C", 0.5, 0.6667, 0.5405], ["C", 0.5, 0.1667, 0.5405], ["C", 0.6667, 0.5, 0.5405], ["C", 0.8333, 0.8333, 0.5405], ["C", 0.6667, 1.0, 0.5405], ["C", 0.8333, 0.3333, 0.5405], ["C", 0.0, 0.6667, 0.5405], ["C", 0.0, 0.1667, 0.5405], ["Si", 0.1667, 0.5, 0.4983], ["Si", 0.3333, 0.8333, 0.4983], ["Si", 0.1667, 1.0, 0.4983], ["Si", 0.3333, 0.3333, 0.4983], ["Si", 0.5, 0.6667, 0.4983], ["Si", 0.5, 0.1667, 0.4983], ["Si", 0.6667, 0.5, 0.4983], ["Si", 0.8333, 0.8333, 0.4983], ["Si", 0.6667, 1.0, 0.4983], ["Si", 0.8333, 0.3333, 0.4983], ["Si", 0.0, 0.6667, 0.4983], ["Si", 0.0, 0.1667, 0.4983], ["C", 0.1667, 0.6667, 0.4843], ["C", 0.3333, 0.0, 0.4843], ["C", 0.1667, 0.1667, 0.4843], ["C", 0.3333, 0.5, 0.4843], ["C", 0.5, 0.8333, 0.4843], ["C", 0.5, 0.3333, 0.4843], ["C", 0.6667, 0.6667, 0.4843], ["C", 0.8333, 0.0, 0.4843], ["C", 0.6667, 0.1667, 0.4843], ["C", 0.8333, 0.5, 0.4843], ["C", 0.0, 0.8333, 0.4843], ["C", 0.0, 0.3333, 0.4843], ["Si", 0.1667, 0.6667, 0.4422], ["Si", 0.3333, 0.0, 0.4422], ["Si", 0.1667, 0.1667, 0.4422], ["Si", 0.3333, 0.5, 0.4422], ["Si", 0.5, 0.8333, 0.4422], ["Si", 0.5, 0.3333, 0.4422], ["Si", 0.6667, 0.6667, 0.4422], ["Si", 0.8333, 0.0, 0.4422], ["Si", 0.6667, 0.1667, 0.4422], ["Si", 0.8333, 0.5, 0.4422], ["Si", 0.0, 0.8333, 0.4422], ["Si", 0.0, 0.3333, 0.4422], ["C", 1.0, 0.5, 0.4283], ["C", 0.1667, 0.8333, 0.4283], ["C", 0.0, 0.0, 0.4283], ["C", 0.1667, 0.3333, 0.4283], ["C", 0.3333, 0.6667, 0.4283], ["C", 0.3333, 0.1667, 0.4283], ["C", 0.5, 0.5, 0.4283], ["C", 0.6667, 0.8333, 0.4283], ["C", 0.5, 1.0, 0.4283], ["C", 0.6667, 0.3333, 0.4283], ["C", 0.8333, 0.6667, 0.4283], ["C", 0.8333, 0.1667, 0.4283], ["Si", 1.0, 0.5, 0.3861], ["Si", 0.1667, 0.8333, 0.3861], ["Si", 0.0, 0.0, 0.3861], ["Si", 0.1667, 0.3333, 0.3861], ["Si", 0.3333, 0.6667, 0.3861], ["Si", 0.3333, 0.1667, 0.3861], ["Si", 0.5, 0.5, 0.3861], ["Si", 0.6667, 0.8333, 0.3861], ["Si", 0.5, 1.0, 0.3861], ["Si", 0.6667, 0.3333, 0.3861], ["Si", 0.8333, 0.6667, 0.3861], ["Si", 0.8333, 0.1667, 0.3861], ["C", 0.1667, 0.6667, 0.3721], ["C", 0.3333, 0.0, 0.3721], ["C", 0.1667, 0.1667, 0.3721], ["C", 0.3333, 0.5, 0.3721], ["C", 0.5, 0.8333, 0.3721], ["C", 0.5, 0.3333, 0.3721], ["C", 0.6667, 0.6667, 0.3721], ["C", 0.8333, 0.0, 0.3721], ["C", 0.6667, 0.1667, 0.3721], ["C", 0.8333, 0.5, 0.3721], ["C", 0.0, 0.8333, 0.3721], ["C", 0.0, 0.3333, 0.3721], ["H", 0.1667, 0.6667, 0.3483], ["H", 0.3333, 0.0, 0.3483], ["H", 0.1667, 0.1667, 0.3483], ["H", 0.3333, 0.5, 0.3483], ["H", 0.5, 0.8333, 0.3483], ["H", 0.5, 0.3333, 0.3483], ["H", 0.6667, 0.6667, 0.3483], ["H", 0.8333, 0.0, 0.3483], ["H", 0.6667, 0.1667, 0.3483], ["H", 0.8333, 0.5, 0.3483], ["H", 0.0, 0.8333, 0.3483], ["H", 0.0, 0.3333, 0.3483], ["Si", 0.998, 0.5002, 0.0019], ["Si", 0.168, 0.8357, 0.0017], ["Si", 0.0048, 0.0026, 0.9987], ["Si", 0.1727, 0.3396, 0.9998], ["Si", 0.3332, 0.6688, 0.0005], ["Si", 0.3325, 0.1648, 0.9992], ["Si", 0.5017, 0.5082, 0.9994], ["Si", 0.6715, 0.8375, 0.9997], ["Si", 0.5027, 0.0005, 1.0], ["Si", 0.6663, 0.334, 0.9982], ["Si", 0.8324, 0.6685, 0.9984], ["Si", 0.8366, 0.1679, 0.0003], ["C", 0.1663, 0.6676, 0.0147], ["C", 0.3356, 0.0015, 0.0146], ["C", 0.1689, 0.1697, 0.0131], ["C", 0.3351, 0.5038, 0.0144], ["C", 0.5021, 0.8339, 0.0135], ["C", 0.4995, 0.3359, 0.0122], ["C", 0.669, 0.6702, 0.014], ["C", 0.8377, 0.0028, 0.0136], ["C", 0.6699, 0.1693, 0.0135], ["C", 0.8312, 0.5011, 0.0132], ["C", 0.9999, 0.8349, 0.0136], ["C", 0.0022, 0.3347, 0.014], ["Si", 0.1667, 0.6668, 0.0565], ["Si", 0.3339, 0.0006, 0.0563], ["Si", 0.1671, 0.1671, 0.0556], ["Si", 0.3338, 0.5006, 0.0562], ["Si", 0.5005, 0.8333, 0.0559], ["Si", 0.4999, 0.3338, 0.0552], ["Si", 0.6671, 0.6672, 0.0558], ["Si", 0.8342, 0.0004, 0.0559], ["Si", 0.6673, 0.1673, 0.0557], ["Si", 0.8322, 0.5001, 0.0557], ["Si", 0.9994, 0.8336, 0.0558], ["Si", 0.0003, 0.3332, 0.0562], ["C", 0.1667, 0.5, 0.07], ["C", 0.3333, 0.8333, 0.07], ["C", 0.1667, 1.0, 0.07], ["C", 0.3333, 0.3333, 0.07], ["C", 0.5, 0.6667, 0.07], ["C", 0.5, 0.1667, 0.07], ["C", 0.6667, 0.5, 0.07], ["C", 0.8333, 0.8333, 0.07], ["C", 0.6667, 1.0, 0.07], ["C", 0.8333, 0.3333, 0.07], ["C", 0.0, 0.6667, 0.07], ["C", 0.0, 0.1667, 0.07], ["Si", 0.1667, 0.5, 0.1122], ["Si", 0.3333, 0.8333, 0.1122], ["Si", 0.1667, 1.0, 0.1122], ["Si", 0.3333, 0.3333, 0.1122], ["Si", 0.5, 0.6667, 0.1122], ["Si", 0.5, 0.1667, 0.1122], ["Si", 0.6667, 0.5, 0.1122], ["Si", 0.8333, 0.8333, 0.1122], ["Si", 0.6667, 1.0, 0.1122], ["Si", 0.8333, 0.3333, 0.1122], ["Si", 0.0, 0.6667, 0.1122], ["Si", 0.0, 0.1667, 0.1122], ["C", 0.1667, 0.6667, 0.1262], ["C", 0.3333, 0.0, 0.1262], ["C", 0.1667, 0.1667, 0.1262], ["C", 0.3333, 0.5, 0.1262], ["C", 0.5, 0.8333, 0.1262], ["C", 0.5, 0.3333, 0.1262], ["C", 0.6667, 0.6667, 0.1262], ["C", 0.8333, 0.0, 0.1262], ["C", 0.6667, 0.1667, 0.1262], ["C", 0.8333, 0.5, 0.1262], ["C", 0.0, 0.8333, 0.1262], ["C", 0.0, 0.3333, 0.1262], ["Si", 0.1667, 0.6667, 0.1683], ["Si", 0.3333, 0.0, 0.1683], ["Si", 0.1667, 0.1667, 0.1683], ["Si", 0.3333, 0.5, 0.1683], ["Si", 0.5, 0.8333, 0.1683], ["Si", 0.5, 0.3333, 0.1683], ["Si", 0.6667, 0.6667, 0.1683], ["Si", 0.8333, 0.0, 0.1683], ["Si", 0.6667, 0.1667, 0.1683], ["Si", 0.8333, 0.5, 0.1683], ["Si", 0.0, 0.8333, 0.1683], ["Si", 0.0, 0.3333, 0.1683], ["C", 1.0, 0.5, 0.1822], ["C", 0.1667, 0.8333, 0.1822], ["C", 0.0, 0.0, 0.1822], ["C", 0.1667, 0.3333, 0.1822], ["C", 0.3333, 0.6667, 0.1822], ["C", 0.3333, 0.1667, 0.1822], ["C", 0.5, 0.5, 0.1822], ["C", 0.6667, 0.8333, 0.1822], ["C", 0.5, 1.0, 0.1822], ["C", 0.6667, 0.3333, 0.1822], ["C", 0.8333, 0.6667, 0.1822], ["C", 0.8333, 0.1667, 0.1822], ["Si", 1.0, 0.5, 0.2244], ["Si", 0.1667, 0.8333, 0.2244], ["Si", 0.0, 0.0, 0.2244], ["Si", 0.1667, 0.3333, 0.2244], ["Si", 0.3333, 0.6667, 0.2244], ["Si", 0.3333, 0.1667, 0.2244], ["Si", 0.5, 0.5, 0.2244], ["Si", 0.6667, 0.8333, 0.2244], ["Si", 0.5, 1.0, 0.2244], ["Si", 0.6667, 0.3333, 0.2244], ["Si", 0.8333, 0.6667, 0.2244], ["Si", 0.8333, 0.1667, 0.2244], ["C", 0.1667, 0.6667, 0.2384], ["C", 0.3333, 0.0, 0.2384], ["C", 0.1667, 0.1667, 0.2384], ["C", 0.3333, 0.5, 0.2384], ["C", 0.5, 0.8333, 0.2384], ["C", 0.5, 0.3333, 0.2384], ["C", 0.6667, 0.6667, 0.2384], ["C", 0.8333, 0.0, 0.2384], ["C", 0.6667, 0.1667, 0.2384], ["C", 0.8333, 0.5, 0.2384], ["C", 0.0, 0.8333, 0.2384], ["C", 0.0, 0.3333, 0.2384], ["H", 0.1667, 0.6667, 0.2623], ["H", 0.3333, 0.0, 0.2623], ["H", 0.1667, 0.1667, 0.2623], ["H", 0.3333, 0.5, 0.2623], ["H", 0.5, 0.8333, 0.2623], ["H", 0.5, 0.3333, 0.2623], ["H", 0.6667, 0.6667, 0.2623], ["H", 0.8333, 0.0, 0.2623], ["H", 0.6667, 0.1667, 0.2623], ["H", 0.8333, 0.5, 0.2623], ["H", 0.0, 0.8333, 0.2623], ["H", 0.0, 0.3333, 0.2623], ["Ga", 0.9737, 0.4388, 0.8353], ["Ga", 0.7691, 0.7288, 0.7376], ["O", 0.6921, 0.8517, 0.9632], ["Ga", 0.3484, 0.5204, 0.6644], ["O", 0.5937, 0.6977, 0.7569], ["Hf", 0.2082, 0.9722, 0.927], ["O", 0.9888, 0.4945, 0.6442], ["O", 0.2401, 0.5237, 0.7526], ["Hf", 0.6981, 0.5145, 0.6774], ["Hf", 0.36, 0.9477, 0.8222], ["O", 0.18, 0.0919, 0.7638], ["O", 0.8352, 0.1938, 0.6501], ["O", 0.8929, 0.2486, 0.8272], ["O", 0.4998, 0.5009, 0.6475], ["O", 0.7552, 0.549, 0.753], ["O", 0.8855, 0.5818, 0.6937], ["Ga", 0.2494, 0.4407, 0.8309], ["O", 0.6122, 0.2063, 0.753], ["O", 0.2033, 0.7674, 0.6966], ["O", 0.1209, 0.0042, 0.8917], ["Ga", 0.5333, 0.518, 0.8732], ["O", 0.2288, 0.344, 0.7945], ["O", 0.4351, 0.5758, 0.8459], ["O", 0.9664, 0.1836, 0.7545], ["Ga", 0.2551, 0.6839, 0.7786], ["O", 0.6427, 0.9949, 0.7509], ["O", 0.8179, 0.8744, 0.9141], ["O", 0.1552, 0.7658, 0.9118], ["O", 0.918, 0.3864, 0.7634], ["O", 0.6113, 0.4052, 0.8576], ["Ga", 0.2516, 0.6415, 0.7163], ["O", 0.6776, 0.6619, 0.6998], ["Ga", 0.1682, 0.6423, 0.8829], ["Hf", 0.3648, 0.5439, 0.9299], ["Ga", 0.327, 0.2617, 0.7783], ["O", 0.4211, 0.3739, 0.7431], ["O", 0.657, 0.3229, 0.9617], ["O", 0.9679, 0.5616, 0.8658], ["O", 0.5086, 0.3248, 0.793], ["O", 0.3856, 0.585, 0.7023], ["Ga", 0.5932, 0.3645, 0.7489], ["O", 0.858, 0.1727, 0.9627], ["O", 0.1522, 0.8205, 0.6453], ["O", 0.9874, 0.9986, 0.6471], ["O", 0.138, 0.5151, 0.8067], ["Hf", 0.1286, 0.0485, 0.8497], ["O", 0.3281, 0.1431, 0.9627], ["Ga", 0.7769, 0.0554, 0.832], ["O", 0.9203, 0.0092, 0.8516], ["Hf", 0.6349, 0.1861, 0.6808], ["O", 0.8241, 0.6675, 0.9621], ["O", 0.0724, 0.2125, 0.6969], ["O", 0.1896, 0.3391, 0.6471], ["O", 0.7359, 0.6788, 0.861], ["Ga", 0.4684, 0.9987, 0.747], ["O", 0.3214, 0.3879, 0.9008], ["O", 0.8194, 0.6877, 0.646], ["Ga", 0.1178, 0.8953, 0.7773], ["Ga", 0.05, 0.624, 0.6746], ["Ga", 0.4545, 0.7549, 0.862], ["O", 0.6667, 0.8443, 0.6475], ["O", 0.3179, 0.666, 0.9636], ["Hf", 0.0277, 0.0596, 0.7316], ["O", 0.4878, 0.0256, 0.6485], ["O", 0.9843, 0.2058, 0.9131], ["O", 0.8031, 0.2239, 0.706], ["O", 0.3055, 0.1442, 0.6476], ["O", 0.3635, 0.7877, 0.7437], ["O", 0.3329, 0.9723, 0.7778], ["O", 0.9989, 0.497, 0.9648], ["O", 0.5692, 0.0998, 0.826], ["O", 0.8441, 0.4975, 0.8145], ["Ga", 0.0787, 0.3634, 0.7745], ["O", 0.667, 0.3395, 0.647], ["Ga", 0.9734, 0.3025, 0.6832], ["O", 0.7537, 0.9356, 0.802], ["O", 0.322, 0.6565, 0.6458], ["Ga", 0.1537, 0.6634, 0.9455], ["Ga", 0.8851, 0.033, 0.9389], ["O", 0.8546, 0.921, 0.7078], ["Ga", 0.5079, 0.1592, 0.9459], ["O", 0.3452, 0.1226, 0.8389], ["Ga", 0.9007, 0.5434, 0.775], ["Ga", 0.147, 0.1488, 0.6675], ["Ga", 0.7839, 0.8605, 0.874], ["Ga", 0.8084, 0.5639, 0.8504], ["O", 0.5988, 0.3335, 0.7018], ["O", 0.1846, 0.2577, 0.8505], ["O", 0.1374, 0.5041, 0.9195], ["Ga", 0.1347, 0.3109, 0.8864], ["O", 0.5067, 0.0045, 0.9641], ["O", 0.5708, 0.6094, 0.9102], ["O", 0.642, 0.905, 0.8616], ["O", 0.1232, 0.9006, 0.8191], ["O", 0.4614, 0.0377, 0.705], ["Hf", 0.2871, 0.9618, 0.6779], ["Ga", 0.7044, 0.7076, 0.9402], ["Ga", 0.5981, 0.8513, 0.7793], ["O", 0.2975, 0.7834, 0.8528], ["O", 0.0158, 0.0066, 0.9617], ["Ga", 0.5381, 0.2577, 0.8291], ["O", 0.0969, 0.4915, 0.6943], ["O", 0.3722, 0.6882, 0.8989], ["Ga", 0.0157, 0.344, 0.9438], ["O", 0.4246, 0.7946, 0.8015], ["O", 0.1726, 0.0372, 0.6985], ["O", 0.1814, 0.3596, 0.9631], ["O", 0.9488, 0.8582, 0.7544], ["O", 0.1656, 0.8285, 0.9652], ["Ga", 0.7974, 0.835, 0.6717], ["O", 0.5028, 0.5391, 0.9635], ["Ga", 0.7868, 0.195, 0.749], ["O", 0.0876, 0.7023, 0.7714], ["O", 0.1369, 0.4621, 0.8626], ["O", 0.4049, 0.0792, 0.9126], ["Ga", 0.4273, 0.5482, 0.7405]]}, "structure_after_r2scan": {"lattice_angstrom": [[9.228, 5.328, 0.0], [-9.228, 5.328, 0.0], [0.0, 0.0, 44.886]], "sites_fractional": [["Si", 0.0003, 0.5019, 0.6103], ["Si", 0.1635, 0.8301, 0.6088], ["Si", 0.9976, 0.9983, 0.609], ["Si", 0.1701, 0.3335, 0.6102], ["Si", 0.3318, 0.6656, 0.6102], ["Si", 0.3313, 0.1618, 0.6106], ["Si", 0.5033, 0.4992, 0.61], ["Si", 0.6661, 0.8344, 0.6115], ["Si", 0.4973, 0.0005, 0.6114], ["Si", 0.6674, 0.3317, 0.6108], ["Si", 0.8305, 0.6681, 0.6099], ["Si", 0.8355, 0.1705, 0.6133], ["C", 0.1664, 0.6656, 0.5957], ["C", 0.3322, 0.9984, 0.5961], ["C", 0.1662, 0.1653, 0.5967], ["C", 0.3356, 0.4995, 0.5965], ["C", 0.4994, 0.8345, 0.5977], ["C", 0.4994, 0.3304, 0.5973], ["C", 0.6651, 0.6675, 0.5962], ["C", 0.8325, 0.0025, 0.5973], ["C", 0.6676, 0.1657, 0.5977], ["C", 0.8316, 0.5005, 0.5968], ["C", 0.9974, 0.8323, 0.5958], ["C", 0.0018, 0.3336, 0.5977], ["Si", 0.1667, 0.6663, 0.5542], ["Si", 0.3335, 0.9998, 0.5543], ["Si", 0.1665, 0.1664, 0.5543], ["Si", 0.3338, 0.4999, 0.5544], ["Si", 0.5, 0.8338, 0.555], ["Si", 0.4999, 0.3326, 0.5547], ["Si", 0.6661, 0.6668, 0.5543], ["Si", 0.8328, 0.0009, 0.5549], ["Si", 0.6671, 0.1662, 0.555], ["Si", 0.8327, 0.5002, 0.5546], ["Si", 0.9991, 0.8328, 0.554], ["Si", 0.0001, 0.3328, 0.555], ["C", 0.1667, 0.5, 0.5405], ["C", 0.3333, 0.8333, 0.5405], ["C", 0.1667, 1.0, 0.5405], ["C", 0.3333, 0.3333, 0.5405], ["C", 0.5, 0.6667, 0.5405], ["C", 0.5, 0.1667, 0.5405], ["C", 0.6667, 0.5, 0.5405], ["C", 0.8333, 0.8333, 0.5405], ["C", 0.6667, 1.0, 0.5405], ["C", 0.8333, 0.3333, 0.5405], ["C", 0.0, 0.6667, 0.5405], ["C", 0.0, 0.1667, 0.5405], ["Si", 0.1667, 0.5, 0.4983], ["Si", 0.3333, 0.8333, 0.4983], ["Si", 0.1667, 1.0, 0.4983], ["Si", 0.3333, 0.3333, 0.4983], ["Si", 0.5, 0.6667, 0.4983], ["Si", 0.5, 0.1667, 0.4983], ["Si", 0.6667, 0.5, 0.4983], ["Si", 0.8333, 0.8333, 0.4983], ["Si", 0.6667, 1.0, 0.4983], ["Si", 0.8333, 0.3333, 0.4983], ["Si", 0.0, 0.6667, 0.4983], ["Si", 0.0, 0.1667, 0.4983], ["C", 0.1667, 0.6667, 0.4843], ["C", 0.3333, 0.0, 0.4843], ["C", 0.1667, 0.1667, 0.4843], ["C", 0.3333, 0.5, 0.4843], ["C", 0.5, 0.8333, 0.4843], ["C", 0.5, 0.3333, 0.4843], ["C", 0.6667, 0.6667, 0.4843], ["C", 0.8333, 0.0, 0.4843], ["C", 0.6667, 0.1667, 0.4843], ["C", 0.8333, 0.5, 0.4843], ["C", 0.0, 0.8333, 0.4843], ["C", 0.0, 0.3333, 0.4843], ["Si", 0.1667, 0.6667, 0.4422], ["Si", 0.3333, 0.0, 0.4422], ["Si", 0.1667, 0.1667, 0.4422], ["Si", 0.3333, 0.5, 0.4422], ["Si", 0.5, 0.8333, 0.4422], ["Si", 0.5, 0.3333, 0.4422], ["Si", 0.6667, 0.6667, 0.4422], ["Si", 0.8333, 0.0, 0.4422], ["Si", 0.6667, 0.1667, 0.4422], ["Si", 0.8333, 0.5, 0.4422], ["Si", 0.0, 0.8333, 0.4422], ["Si", 0.0, 0.3333, 0.4422], ["C", 1.0, 0.5, 0.4283], ["C", 0.1667, 0.8333, 0.4283], ["C", 0.0, 0.0, 0.4283], ["C", 0.1667, 0.3333, 0.4283], ["C", 0.3333, 0.6667, 0.4283], ["C", 0.3333, 0.1667, 0.4283], ["C", 0.5, 0.5, 0.4283], ["C", 0.6667, 0.8333, 0.4283], ["C", 0.5, 1.0, 0.4283], ["C", 0.6667, 0.3333, 0.4283], ["C", 0.8333, 0.6667, 0.4283], ["C", 0.8333, 0.1667, 0.4283], ["Si", 1.0, 0.5, 0.3861], ["Si", 0.1667, 0.8333, 0.3861], ["Si", 0.0, 0.0, 0.3861], ["Si", 0.1667, 0.3333, 0.3861], ["Si", 0.3333, 0.6667, 0.3861], ["Si", 0.3333, 0.1667, 0.3861], ["Si", 0.5, 0.5, 0.3861], ["Si", 0.6667, 0.8333, 0.3861], ["Si", 0.5, 1.0, 0.3861], ["Si", 0.6667, 0.3333, 0.3861], ["Si", 0.8333, 0.6667, 0.3861], ["Si", 0.8333, 0.1667, 0.3861], ["C", 0.1667, 0.6667, 0.3721], ["C", 0.3333, 0.0, 0.3721], ["C", 0.1667, 0.1667, 0.3721], ["C", 0.3333, 0.5, 0.3721], ["C", 0.5, 0.8333, 0.3721], ["C", 0.5, 0.3333, 0.3721], ["C", 0.6667, 0.6667, 0.3721], ["C", 0.8333, 0.0, 0.3721], ["C", 0.6667, 0.1667, 0.3721], ["C", 0.8333, 0.5, 0.3721], ["C", 0.0, 0.8333, 0.3721], ["C", 0.0, 0.3333, 0.3721], ["H", 0.1667, 0.6667, 0.3483], ["H", 0.3333, 0.0, 0.3483], ["H", 0.1667, 0.1667, 0.3483], ["H", 0.3333, 0.5, 0.3483], ["H", 0.5, 0.8333, 0.3483], ["H", 0.5, 0.3333, 0.3483], ["H", 0.6667, 0.6667, 0.3483], ["H", 0.8333, 0.0, 0.3483], ["H", 0.6667, 0.1667, 0.3483], ["H", 0.8333, 0.5, 0.3483], ["H", 0.0, 0.8333, 0.3483], ["H", 0.0, 0.3333, 0.3483], ["Si", 0.9965, 0.4975, 0.0018], ["Si", 0.1665, 0.8331, 0.0016], ["Si", 0.0026, 0.0001, 0.9987], ["Si", 0.1698, 0.3364, 0.0003], ["Si", 0.3325, 0.666, 0.0003], ["Si", 0.3309, 0.1622, 0.9994], ["Si", 0.5008, 0.5055, 0.9998], ["Si", 0.6704, 0.8353, 0.9996], ["Si", 0.5011, 0.9987, 0.9999], ["Si", 0.6652, 0.3321, 0.9985], ["Si", 0.8314, 0.6663, 0.9984], ["Si", 0.8343, 0.1656, 0.0007], ["C", 0.1655, 0.6654, 0.0145], ["C", 0.3339, 0.999, 0.0146], ["C", 0.1672, 0.1671, 0.0131], ["C", 0.334, 0.5012, 0.0145], ["C", 0.5012, 0.8321, 0.0132], ["C", 0.4984, 0.3339, 0.0123], ["C", 0.668, 0.6683, 0.014], ["C", 0.8358, 0.0004, 0.0138], ["C", 0.6681, 0.1672, 0.0138], ["C", 0.8305, 0.4994, 0.0133], ["C", 0.999, 0.8329, 0.0135], ["C", 0.0004, 0.3325, 0.0144], ["Si", 0.1666, 0.6664, 0.0564], ["Si", 0.3335, 1.0, 0.0562], ["Si", 0.1668, 0.1665, 0.0556], ["Si", 0.3336, 0.5002, 0.0562], ["Si", 0.5003, 0.8329, 0.0557], ["Si", 0.4996, 0.3334, 0.0553], ["Si", 0.667, 0.667, 0.0558], ["Si", 0.8338, 0.9998, 0.0559], ["Si", 0.667, 0.1669, 0.0558], ["Si", 0.8321, 0.4997, 0.0557], ["Si", 0.9992, 0.8332, 0.0557], ["Si", 0.9999, 0.3329, 0.0563], ["C", 0.1667, 0.5, 0.07], ["C", 0.3333, 0.8333, 0.07], ["C", 0.1667, 1.0, 0.07], ["C", 0.3333, 0.3333, 0.07], ["C", 0.5, 0.6667, 0.07], ["C", 0.5, 0.1667, 0.07], ["C", 0.6667, 0.5, 0.07], ["C", 0.8333, 0.8333, 0.07], ["C", 0.6667, 1.0, 0.07], ["C", 0.8333, 0.3333, 0.07], ["C", 0.0, 0.6667, 0.07], ["C", 0.0, 0.1667, 0.07], ["Si", 0.1667, 0.5, 0.1122], ["Si", 0.3333, 0.8333, 0.1122], ["Si", 0.1667, 1.0, 0.1122], ["Si", 0.3333, 0.3333, 0.1122], ["Si", 0.5, 0.6667, 0.1122], ["Si", 0.5, 0.1667, 0.1122], ["Si", 0.6667, 0.5, 0.1122], ["Si", 0.8333, 0.8333, 0.1122], ["Si", 0.6667, 1.0, 0.1122], ["Si", 0.8333, 0.3333, 0.1122], ["Si", 0.0, 0.6667, 0.1122], ["Si", 0.0, 0.1667, 0.1122], ["C", 0.1667, 0.6667, 0.1262], ["C", 0.3333, 0.0, 0.1262], ["C", 0.1667, 0.1667, 0.1262], ["C", 0.3333, 0.5, 0.1262], ["C", 0.5, 0.8333, 0.1262], ["C", 0.5, 0.3333, 0.1262], ["C", 0.6667, 0.6667, 0.1262], ["C", 0.8333, 0.0, 0.1262], ["C", 0.6667, 0.1667, 0.1262], ["C", 0.8333, 0.5, 0.1262], ["C", 0.0, 0.8333, 0.1262], ["C", 0.0, 0.3333, 0.1262], ["Si", 0.1667, 0.6667, 0.1683], ["Si", 0.3333, 0.0, 0.1683], ["Si", 0.1667, 0.1667, 0.1683], ["Si", 0.3333, 0.5, 0.1683], ["Si", 0.5, 0.8333, 0.1683], ["Si", 0.5, 0.3333, 0.1683], ["Si", 0.6667, 0.6667, 0.1683], ["Si", 0.8333, 0.0, 0.1683], ["Si", 0.6667, 0.1667, 0.1683], ["Si", 0.8333, 0.5, 0.1683], ["Si", 0.0, 0.8333, 0.1683], ["Si", 0.0, 0.3333, 0.1683], ["C", 1.0, 0.5, 0.1822], ["C", 0.1667, 0.8333, 0.1822], ["C", 0.0, 0.0, 0.1822], ["C", 0.1667, 0.3333, 0.1822], ["C", 0.3333, 0.6667, 0.1822], ["C", 0.3333, 0.1667, 0.1822], ["C", 0.5, 0.5, 0.1822], ["C", 0.6667, 0.8333, 0.1822], ["C", 0.5, 1.0, 0.1822], ["C", 0.6667, 0.3333, 0.1822], ["C", 0.8333, 0.6667, 0.1822], ["C", 0.8333, 0.1667, 0.1822], ["Si", 1.0, 0.5, 0.2244], ["Si", 0.1667, 0.8333, 0.2244], ["Si", 0.0, 0.0, 0.2244], ["Si", 0.1667, 0.3333, 0.2244], ["Si", 0.3333, 0.6667, 0.2244], ["Si", 0.3333, 0.1667, 0.2244], ["Si", 0.5, 0.5, 0.2244], ["Si", 0.6667, 0.8333, 0.2244], ["Si", 0.5, 1.0, 0.2244], ["Si", 0.6667, 0.3333, 0.2244], ["Si", 0.8333, 0.6667, 0.2244], ["Si", 0.8333, 0.1667, 0.2244], ["C", 0.1667, 0.6667, 0.2384], ["C", 0.3333, 0.0, 0.2384], ["C", 0.1667, 0.1667, 0.2384], ["C", 0.3333, 0.5, 0.2384], ["C", 0.5, 0.8333, 0.2384], ["C", 0.5, 0.3333, 0.2384], ["C", 0.6667, 0.6667, 0.2384], ["C", 0.8333, 0.0, 0.2384], ["C", 0.6667, 0.1667, 0.2384], ["C", 0.8333, 0.5, 0.2384], ["C", 0.0, 0.8333, 0.2384], ["C", 0.0, 0.3333, 0.2384], ["H", 0.1667, 0.6667, 0.2623], ["H", 0.3333, 0.0, 0.2623], ["H", 0.1667, 0.1667, 0.2623], ["H", 0.3333, 0.5, 0.2623], ["H", 0.5, 0.8333, 0.2623], ["H", 0.5, 0.3333, 0.2623], ["H", 0.6667, 0.6667, 0.2623], ["H", 0.8333, 0.0, 0.2623], ["H", 0.6667, 0.1667, 0.2623], ["H", 0.8333, 0.5, 0.2623], ["H", 0.0, 0.8333, 0.2623], ["H", 0.0, 0.3333, 0.2623], ["Ga", 0.9855, 0.4132, 0.8389], ["Ga", 0.7779, 0.6813, 0.7389], ["O", 0.6926, 0.8466, 0.9628], ["Ga", 0.353, 0.5121, 0.663], ["O", 0.61, 0.6697, 0.7614], ["Hf", 0.2123, 0.9655, 0.927], ["O", 0.9928, 0.498, 0.6458], ["O", 0.2484, 0.4889, 0.7534], ["Hf", 0.6879, 0.4945, 0.6783], ["Hf", 0.3584, 0.9196, 0.822], ["O", 0.1885, 0.056, 0.7617], ["O", 0.8348, 0.1841, 0.6507], ["O", 0.8836, 0.2213, 0.846], ["O", 0.5073, 0.4964, 0.6476], ["O", 0.7665, 0.5074, 0.7559], ["O", 0.8776, 0.5902, 0.6965], ["Ga", 0.2528, 0.4051, 0.8321], ["O", 0.6154, 0.1626, 0.7556], ["O", 0.2041, 0.74, 0.6964], ["O", 0.1122, 0.9786, 0.8917], ["Ga", 0.5599, 0.5119, 0.872], ["O", 0.2261, 0.2959, 0.7961], ["O", 0.441, 0.5443, 0.8459], ["O", 0.9779, 0.1443, 0.7531], ["Ga", 0.2654, 0.6453, 0.7798], ["O", 0.6366, 0.9411, 0.744], ["O", 0.8015, 0.8586, 0.9127], ["O", 0.1726, 0.7628, 0.9118], ["O", 0.9179, 0.3326, 0.7683], ["O", 0.6242, 0.3868, 0.858], ["Ga", 0.2443, 0.6036, 0.7181], ["O", 0.6281, 0.58, 0.71], ["Ga", 0.1778, 0.6268, 0.8845], ["Hf", 0.3545, 0.5178, 0.9304], ["Ga", 0.3326, 0.2293, 0.7774], ["O", 0.4321, 0.3424, 0.7437], ["O", 0.6561, 0.3213, 0.962], ["O", 0.9825, 0.5488, 0.8673], ["O", 0.5118, 0.2893, 0.7936], ["O", 0.3677, 0.544, 0.7021], ["Ga", 0.6022, 0.3251, 0.75], ["O", 0.8529, 0.1666, 0.9635], ["O", 0.1565, 0.8242, 0.6447], ["O", 0.9955, 0.9965, 0.6463], ["O", 0.1437, 0.4753, 0.8077], ["Hf", 0.1285, 0.0203, 0.8495], ["O", 0.327, 0.1396, 0.9628], ["Ga", 0.7389, 0.052, 0.8326], ["O", 0.9239, 0.9656, 0.8448], ["Hf", 0.6427, 0.1644, 0.6811], ["O", 0.8213, 0.6635, 0.9622], ["O", 0.0678, 0.1786, 0.6968], ["O", 0.1931, 0.3318, 0.6476], ["O", 0.7522, 0.6617, 0.8612], ["Ga", 0.471, 0.9621, 0.7454], ["O", 0.2874, 0.345, 0.9072], ["O", 0.8181, 0.6755, 0.6468], ["Ga", 0.1257, 0.8584, 0.7769], ["Ga", 0.0335, 0.5964, 0.68], ["Ga", 0.4546, 0.7236, 0.8601], ["O", 0.6767, 0.839, 0.6478], ["O", 0.3178, 0.6586, 0.9634], ["Hf", 0.0335, 0.0173, 0.7304], ["O", 0.488, 0.0121, 0.6482], ["O", 0.9671, 0.1862, 0.9139], ["O", 0.7969, 0.1833, 0.7083], ["O", 0.3163, 0.143, 0.6476], ["O", 0.3588, 0.7519, 0.7438], ["O", 0.3393, 0.9385, 0.7773], ["O", 0.997, 0.4917, 0.9648], ["O", 0.5719, 0.0763, 0.8296], ["O", 0.8561, 0.465, 0.8167], ["Ga", 0.0919, 0.3269, 0.7733], ["O", 0.6668, 0.329, 0.6478], ["Ga", 0.9667, 0.2693, 0.6872], ["O", 0.7522, 0.0019, 0.7943], ["O", 0.3275, 0.652, 0.6463], ["Ga", 0.1543, 0.6562, 0.9459], ["Ga", 0.8681, 0.0145, 0.9396], ["O", 0.8588, 0.8598, 0.7065], ["Ga", 0.5074, 0.1588, 0.9461], ["O", 0.3488, 0.0957, 0.8392], ["Ga", 0.9109, 0.4984, 0.7771], ["Ga", 0.1618, 0.1401, 0.6675], ["Ga", 0.7949, 0.8489, 0.8719], ["Ga", 0.8233, 0.5434, 0.8509], ["O", 0.6194, 0.3136, 0.7033], ["O", 0.1838, 0.2282, 0.8528], ["O", 0.1341, 0.4958, 0.9199], ["Ga", 0.1175, 0.2777, 0.887], ["O", 0.5038, 0.0026, 0.9641], ["O", 0.5639, 0.5737, 0.9101], ["O", 0.6427, 0.8743, 0.8567], ["O", 0.1346, 0.871, 0.8187], ["O", 0.4671, 0.0153, 0.7047], ["Hf", 0.2919, 0.9358, 0.6776], ["Ga", 0.6939, 0.6918, 0.9401], ["Ga", 0.6074, 0.8295, 0.7781], ["O", 0.3004, 0.7569, 0.8518], ["O", 0.0092, 0.0017, 0.9618], ["Ga", 0.5397, 0.2348, 0.8311], ["O", 0.0691, 0.4594, 0.6999], ["O", 0.3764, 0.6647, 0.8976], ["Ga", 0.0082, 0.3326, 0.9437], ["O", 0.4363, 0.7669, 0.8018], ["O", 0.1797, 0.0166, 0.6973], ["O", 0.1751, 0.3539, 0.9637], ["O", 0.9537, 0.8218, 0.7554], ["O", 0.1637, 0.8227, 0.965], ["Ga", 0.8294, 0.8436, 0.667], ["O", 0.5032, 0.5361, 0.9636], ["Ga", 0.7838, 0.1332, 0.7555], ["O", 0.0944, 0.6621, 0.7729], ["O", 0.1489, 0.4423, 0.8637], ["O", 0.4071, 0.0804, 0.9122], ["Ga", 0.4626, 0.5276, 0.7362]]}, "definitions": "The barrier for holes is the channel's valence edge less the insulator's, and that for electrons is the insulator's conduction edge less the channel's. By our own rule, the glass's valence edge passes over one filled level for every 20 anions, which in oxides usually puts it 0.2 to 0.7 eV under the highest, and with nitrogen can put it further. Its conduction edge passes over up to as many empty levels that are spread over fewer than ten atoms.", "run_times": ["r²SCAN and HSE06 on the channel's crystal (8 atoms): 8 s on 16 vCPUs (Intel Xeon).", "melt, quench and vibrations of the glass with PET-MAD, 6 runs (117 atoms): 2,492 to 3,789 s each on 4 vCPUs (AMD EPYC).", "r²SCAN relaxation of the glass in the DFT code, 6 runs (117 atoms): 137 to 521 s each on 16 vCPUs (AMD EPYC, Intel Xeon).", "levels of the glass in the DFT code, once with HSE06 and twice with dielectric-dependent PBE0, 6 runs (117 atoms): 489 to 868 s each on 16 vCPUs (AMD EPYC).", "melt and quench of the insulator on the channel with PET-MAD, 10 runs (284 atoms): 675 to 10,077 s each on 16 vCPUs (AMD EPYC, Intel Xeon).", "r²SCAN relaxation of the stack in the DFT code, 10 runs (380 atoms): 184 to 358 s each on 16 vCPUs (AMD EPYC, Intel Xeon)."]}